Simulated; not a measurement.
{"formula": "Y2MgCo2", "space_group": "Immm", "property": "magnetocrystalline anisotropy and orbital moments", "method": {"name": "r²SCAN with spin–orbit coupling, in the projected form, by second variation, summed by tetrahedra", "program": "dft", "known_error": "On 20 ferromagnetic metals in our tests, given their measured structures and orders, it had the measured easy direction for 16 and the anisotropy constant within a factor of two for 10, but another order can reverse its sign. r²SCAN has no unique form for spins that can tilt. On 60 random magnets with small cells, in the DFT code but with smearing, older PAW data and coarser k-meshes, the spin–orbit part in its multicollinear form, which we trust less, differed from the projected form's by a median of 21%, and had the other sign for 6. In the projected form, second variation came within 10% of self-consistent runs for 56 of the 58 of those that had both."}, "notes": ["The anisotropy is for 0 K, and includes the dipolar energy. We haven't tested the orbital moments against measurements.", "The remaining notes are on the crystal's structure and ground state.", "r²SCAN puts the magnetic metals Cr, Fe and Co too low in energy beside many of their compounds, so one that has been made can seem unstable, most of all where that element is among its competing phases.", "r²SCAN can give a metal moments that are too large, or that the real one lacks, and can choose the wrong order."], "caution": "The crystal's structure or ground state is in some doubt; see the notes after the results.", "values": {"anisotropy_constant_MJ_per_m3": 0.11, "anisotropy_energy_meV_per_magnetic_atom": 0.034, "easy_axis": "[1 −0.46 0]", "hard_axis": "c", "direction_is_clear_of_the_k_point_error": true, "orbital_moments_μB": {"spins along [1 −0.46 0]": {"Co": 0.065}, "spins along [0.82 1 0]": {"Co": 0.069}}}, "structure": {"cell": {"a": 4.242, "b": 5.686, "c": 8.379}, "sites": [["Y", "4i", 0, 0, 0.2942], ["Mg", "2b", 0, 0.5, 0.5], ["Co", "4g", 0, 0.3048, 0]], "relaxed_in": "r²SCAN", "starting_structure": "a calculated one from the Open Quantum Materials Database"}, "ground_state": {"method": "r²SCAN", "program": "dft", "energy_above_hull_meV_per_atom": 66, "magnetic_order": "antiferromagnetic"}, "notes_on_the_results": {"notes": ["In the calculated order, spins are parallel out to 2.22 Å, and opposed in all of the Co–Co pairs at 3.47 Å and in all at 4.24 Å. The real crystal's pattern can be another.", "Spin–orbit coupling is added to the collinear state by second variation. In r²SCAN the spin moments within atomic spheres are Co ±1.30 μB.", "The easiest direction is [1 −0.46 0]. Spins along [0.82 1 0] cost 0.0341 meV per magnetic atom more, and along c, the hardest, 0.0550. The barrier between the first two is K = 0.108 MJ/m³, to within about 0.017 from the k-points and how they are summed. The order has less symmetry than the crystal, and this is for the domain whose spins are reversed by the shortest step along [1 −1 1] and kept by that along [111].", "In meV per magnetic atom, the energy along [0.82 1 0] less that along [1 −0.46 0] is made of +0.0286 from spin–orbit coupling in second variation with smearing, +0.0105 from removing the smearing and −0.0051 from the dipolar fields between the atoms (without a sample's shape). Half the change in each element's spin–orbit energy is Y +0.0332, Mg −0.0008, Co −0.0033. That splits what two elements cause together equally between them, and would add up to the first part if second order were exact.", "Orbital moments are means over a site's atoms, projected on orthogonalised (Löwdin) atomic orbitals, in second variation, and positive where parallel to the atom's spin.", "The dipolar part is summed over the spin density of the run without spin–orbit coupling. It leaves out each atom's field on itself, taking an atom to be all the points that lie nearest to it. With touching spheres as the atoms, it would be −0.0071 meV per magnetic atom, in place of −0.0051.", "In its projected form, r²SCAN sees the spin density only along the direction that is being tested, so a tilt of the spins away from that direction has no exchange field.", "The finest k-mesh has 1,960 points. The directions' energies are summed on it by tetrahedra, which have no smearing but converge more slowly with the k-mesh. The density, the spin and orbital moments and the elements' shares have a Gaussian smearing of 0.1 eV. The PAW data and the cutoff, of 561 eV, are the defaults of the DFT code.", "The remaining notes are on the crystal's structure and ground state.", "Another structure of this formula, one built by analogy with a form of Y₂Co₂Cd, in space group Cmmm, lies 62 meV per atom below the crystal.", "In its magnetic order, a distortion strains the crystal by up to 0.8%, which is averaged out in the structure that is given."]}, "run_times": {"this_property": ["r²SCAN single point (10 atoms, 245 k-points, spin-polarised): 27 s on 8 vCPUs (AMD EPYC).", "NumPy and SciPy, dipolar sum over the spin density: 3 s on 8 vCPUs (AMD EPYC).", "r²SCAN single point with force-theorem magnetic anisotropy, continued from the converged state (10 atoms, 245 k-points, 1,960-point k-mesh for the non-self-consistent bands, spin-polarised): 3.9 min on 8 vCPUs (AMD EPYC).", "Together these used 35 vCPU-minutes."]}}